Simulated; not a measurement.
{"material": "TaC on GaAs(001)", "family": "semiconductors under one contact", "design": {"semiconductor": "GaAs", "face": "(001)", "contact": "TaC"}, "name": "TaC on GaAs(001)", "semiconductor": "GaAs", "semiconductor_face": "(001)", "contact": "TaC", "contact_structure": "rock salt", "contact_space_group": "Fm-3m", "spin": "none, so any magnetic order is left out", "terminating_element": null, "segregated_element": null, "method": "Periodic cells of alternating semiconductor and contact, each with two interfaces and its own orientation of the contact, which takes the strain. The learned potential PET-MAD chose each cell's endings and arrangement. Our DFT code then relaxed all but the semiconductor's middle in r²SCAN (PAW, 480 eV). A barrier joins r²SCAN's Fermi level to the bulk's HSE06 band edges through the electrostatic potential in that middle, with spin–orbit coupling in the valence edge. It and the interface energy are means of the cell's two interfaces. The interface energy is against the bulk semiconductor and the strained contact, whose strain energy is the learned potential's, at the chemical potentials given, which are in the middle of any range that is left free, and against the pure element for any added atoms. That with no reservoir has each cell at the potentials that favour it least, of those that the two crystals allow. A relaxation has settled once its forces are under 0.12 eV/Å and the next step promises under 0.03 eV, or once they are under 0.35 eV/Å and two steps have gained under 0.03 eV.", "check_against_measurements": {"summary": "The calculated electron barriers were compared with 84 published values, for cleanly laid metals and a few silicides on 16 semiconductors, and their difference between two semiconductors under one contact was 0.42 eV off (root mean square), or 0.38 eV without two partly finished cases. Diamond, SiC, GaN and ZnO were then set aside, as their barriers had been 0.6 to 1.2 eV off in separate checks of changing the contact, and on the other eleven it was 0.30 eV off, against 0.58 eV for predicting none, with barriers that were 0.16 eV too low on average, and nearly 0.4 eV on ZnS, ZnTe and CdTe. The difference between two contacts on one III–V crystal was worse than predicting none, and so was that between two nitrides or other such compounds on Si or Ge. On Ge, counting a later comparison, six of the seven contacts that were calculated under 0.35 eV measure 0.49 to 0.60. The ordered alloys, InAs, GaSb, AlSb, AlP, BP, BAs, BeTe, CdSe, the polar faces of CdS, compound contacts on any of these but Si and Ge, hole barriers, interface energies and the effect of changing the face are unchecked.", "properties": {"electron barrier": {"bar": "missed, with an error in a change of 0.42 eV, against a bar of 0.40 and 1.50 for predicting no change, once two partly finished cases are counted", "least_change_taken_as_resolved": "0.45 eV"}}, "failed": {"a barrier's change between two contacts on one III–V crystal": "an error in a change of 0.22 eV, against a bar of 0.40 and 0.17 for predicting no change", "a barrier's change between two nitrides or other such compounds on Si or Ge": "an error in a change of 0.36 eV, against a bar of 0.40 and 0.26 for predicting no change"}}, "notes": ["arsenic's chemical potential is against its layers as r²SCAN relaxed them, which lie much further apart than in grey arsenic", "every interface is clean and at 0 K; the search lets the outer 3 to 4 Å of each crystal mix, which for a reactive metal can take up most or all of the contact, as that may be only 11 Å thick", "the search is short and can miss the lowest arrangement, and the barriers have no image lowering or band bending", "the k-mesh is shifted to leave out the zone's centre, so states at a band's very edge aren't sampled; a negative barrier means that the Fermi level lies in the band, and its size is rough", "VASP supplied the band edges' small steps from the k-mesh to the true extrema, and the spin–orbit shift"], "caution": "Some of these results are doubtful; see the notes after them.", "electron_barrier_eV": 0.45, "hole_barrier_eV": 0.78, "hse06_band_gap_eV": 1.23, "interface_energy_J_per_m2": 1.44, "interface_energy_with_no_reservoir_J_per_m2": 2.15, "values_are": "means over the cells", "cells_without_a_result": 0, "barrier_standard_error_eV": 0.19, "barrier_standard_error_is": "from these cells' scatter", "chemical_potentials_against_the_elements_eV": {"Ga": -0.45, "As": -0.45, "Ta": -0.74, "C": -0.74}, "cells": [{"contact_face": "(111)", "contact_strains_percent": [3.8, -0.1], "area_angstrom2": 80.4, "formula": "C45As45Ga42Ta54", "electron_barrier_eV": 0.26, "hole_barrier_eV": 0.97, "interface_energy_J_per_m2": 1.31, "rough_electron_barriers_at_the_semiconductors_upper_and_lower_faces_from_the_field_in_its_middle_eV": [0.39, 0.12], "k_mesh": [6, 2, 1], "largest_force_eV_per_angstrom": 0.082, "relaxation_settled": true, "thickest_mixed_layer_angstrom": 0.0, "contact_atoms": 99, "contact_atoms_over_3.6_angstrom_from_the_semiconductors": 70, "structure_from_the_learned_potential": {"lattice_angstrom": [[4.01, 4.01, 0.0], [-12.029, 8.019, 0.0], [-0.44, -2.615, 39.03]], "species": ["Ta", "Ta", "Ta", "Ta", "Ta", "Ta", "Ta", "Ta", "Ta", "C", "C", "C", "C", "C", "C", "C", "C", "C", "Ta", "Ta", "Ta", "Ta", "Ta", "Ta", "Ta", "Ta", "Ta", "As", "As", "As", "As", "As", "Ga", "Ga", "Ga", "Ga", "Ga", "Ga", "Ga", "As", "As", "As", "As", "As", "Ga", "Ga", "Ga", "Ga", "Ga", "As", "As", "As", "As", "As", "Ga", "Ga", "Ga", "Ga", "Ga", "As", "As", "As", "As", "As", "Ga", "Ga", "Ga", "Ga", "Ga", "As", "As", "As", "As", "As", "Ga", "Ga", "Ga", "Ga", "Ga", "As", "As", "As", "As", "As", "Ga", "Ga", "Ga", "Ga", "Ga", "As", "As", "As", "As", "As", "Ga", "Ga", "Ga", "Ga", "Ga", "As", "As", "As", "As", "As", "Ga", "Ga", "Ga", "Ga", "Ga", "As", "As", "As", "As", "As", "Ta", "Ta", "Ta", "Ta", "Ta", "Ta", "Ta", "Ta", "Ta", "C", "C", "C", "C", "C", "C", "C", "C", "C", "Ta", "Ta", "Ta", "Ta", "Ta", "Ta", "Ta", "Ta", "Ta", "C", "C", "C", "C", "C", "C", "C", "C", "C", "Ta", "Ta", "Ta", "Ta", "Ta", "Ta", "Ta", "Ta", "Ta", "C", "C", "C", "C", "C", "C", "C", "C", "C", "Ta", "Ta", "Ta", "Ta", "Ta", "Ta", "Ta", "Ta", "Ta", "C", "C", "C", "C", "C", "C", "C", "C", "C"], "cartesian_positions_angstrom": [[-4.519, 6.338, -15.658], [-6.731, 8.552, -15.646], [-1.411, 7.224, -15.641], [-7.626, 5.431, -15.648], [-9.886, 7.66, -15.626], [-2.266, 4.096, -15.615], [-8.991, 10.806, -15.591], [0.848, 4.981, -15.594], [-0.054, 1.881, -15.579], [-8.059, 7.204, -14.392], [-2.762, 5.897, -14.379], [-3.614, 2.776, -14.367], [-4.938, 8.118, -14.373], [-5.858, 5.009, -14.373], [-7.191, 10.328, -14.355], [-10.302, 9.458, -14.315], [-0.485, 3.682, -14.299], [2.627, 4.574, -14.286], [-8.508, 8.975, -13.266], [-4.091, 4.571, -13.258], [-5.355, 9.905, -13.255], [-0.956, 5.515, -13.247], [-6.263, 6.786, -13.21], [-1.844, 2.352, -13.168], [-3.19, 7.692, -13.189], [-11.627, 8.113, -13.162], [1.284, 3.253, -13.12], [0.651, 5.108, -11.303], [-7.653, 5.535, -11.293], [-4.347, 6.268, -11.256], [-8.552, 10.551, -11.218], [0.024, 1.84, -11.211], [-2.363, 4.487, -11.096], [-6.638, 8.711, -11.108], [-9.787, 7.463, -11.079], [-1.378, 7.276, -11.112], [-1.876, 1.942, -9.588], [1.824, 2.137, -9.504], [-6.042, 6.014, -9.445], [-2.025, 4.144, -8.623], [-6.111, 8.258, -8.647], [-9.994, 7.921, -8.609], [-1.894, 7.762, -8.645], [2.012, 4.055, -8.161], [-4.001, 8.005, -7.24], [-4.003, 4.006, -7.141], [-8.018, 8.01, -7.135], [-11.935, 7.947, -7.0], [-0.082, 4.073, -6.995], [0.003, 1.999, -5.676], [-8.0, 5.984, -5.747], [-8.007, 9.958, -5.646], [-0.016, 6.072, -5.644], [-4.027, 6.025, -5.745], [-6.015, 10.024, -4.253], [-2.005, 6.015, -4.253], [-6.015, 6.015, -4.253], [2.005, 2.005, -4.253], [-2.005, 2.005, -4.253], [-10.024, 8.019, -2.835], [-6.015, 4.01, -2.835], [-6.015, 8.019, -2.835], [2.005, 4.01, -2.835], [-2.005, 4.01, -2.835], [-4.01, 8.019, -1.418], [0.0, 4.01, -1.418], [-4.01, 4.01, -1.418], [-8.019, 8.019, -1.418], [0.0, 0.0, -1.418], [-8.019, 6.015, 0.0], [0.0, 6.015, 0.0], [-4.01, 6.015, 0.0], [-8.019, 10.024, 0.0], [0.0, 2.005, 0.0], [-2.005, 6.015, 1.418], [2.005, 2.005, 1.418], [-2.005, 2.005, 1.418], [-6.015, 6.015, 1.418], [-6.015, 10.024, 1.418], [-2.005, 8.019, 2.835], [2.005, 4.01, 2.835], [-2.005, 4.01, 2.835], [-6.015, 8.019, 2.835], [-10.024, 8.019, 2.835], [0.0, 4.01, 4.253], [-8.019, 8.019, 4.253], [0.0, 0.0, 4.253], [-4.01, 4.01, 4.253], [-4.01, 8.019, 4.253], [-0.006, 6.009, 5.672], [-8.038, 10.03, 5.692], [0.019, 2.0, 5.696], [-4.004, 6.014, 5.678], [-8.022, 6.02, 5.676], [-2.01, 2.001, 7.064], [-6.022, 10.048, 7.076], [-6.014, 6.03, 7.076], [-2.002, 5.996, 7.093], [-10.021, 10.021, 7.152], [-6.017, 4.013, 8.475], [-6.033, 8.05, 8.503], [-2.018, 3.974, 8.525], [1.967, 4.054, 8.545], [-9.995, 7.984, 8.581], [-4.023, 8.008, 9.851], [3.985, 4.012, 9.9], [-4.035, 4.069, 9.898], [-0.043, 4.034, 9.957], [-7.97, 7.995, 9.993], [-3.963, 6.085, 11.339], [-0.393, 6.056, 11.359], [-8.138, 10.027, 11.367], [-7.48, 5.904, 11.386], [0.247, 2.032, 11.396], [-5.549, 5.466, 13.317], [-0.142, 4.085, 13.336], [-9.947, 9.878, 13.345], [-2.32, 6.252, 13.339], [-7.774, 7.676, 13.36], [-4.578, 8.556, 13.372], [-1.005, 0.985, 13.422], [-3.298, 3.168, 13.426], [-6.86, 10.731, 13.466], [-5.962, 7.198, 14.454], [-2.834, 8.069, 14.458], [-1.471, 2.743, 14.485], [1.624, 3.623, 14.482], [-9.037, 6.305, 14.499], [-3.713, 4.979, 14.486], [-11.296, 8.539, 14.528], [-0.547, 5.868, 14.548], [-8.15, 9.447, 14.564], [-1.888, 4.548, 15.757], [-9.474, 8.126, 15.769], [-4.155, 6.734, 15.76], [-5.065, 3.669, 15.76], [-7.262, 5.871, 15.781], [-6.357, 8.944, 15.789], [1.206, 5.39, 15.798], [0.319, 2.323, 15.802], [-8.639, 11.202, 15.823], [-9.935, 9.883, 17.079], [-6.806, 10.774, 17.06], [-0.122, 4.102, 17.071], [-1.009, 0.984, 17.074], [-2.355, 6.331, 17.047], [-3.24, 3.212, 17.048], [-4.566, 8.552, 17.055], [-5.468, 5.441, 17.057], [-7.695, 7.655, 17.064], [-1.446, 2.771, 18.35], [1.674, 3.665, 18.364], [-3.668, 5.0, 18.34], [-0.555, 5.897, 18.348], [-5.892, 7.231, 18.348], [-2.781, 8.123, 18.342], [-8.128, 9.451, 18.361], [-9.028, 6.336, 18.351], [-11.251, 8.555, 18.358], [0.348, 2.336, 19.601], [-8.564, 11.244, 19.605], [-1.875, 4.567, 19.589], [1.24, 5.459, 19.596], [-4.099, 6.802, 19.589], [-4.99, 3.68, 19.587], [-6.338, 9.025, 19.598], [-7.227, 5.912, 19.591], [-9.458, 8.125, 19.6], [-3.195, 3.24, 20.833], [-0.081, 4.133, 20.842], [-5.427, 5.476, 20.823], [-2.302, 6.362, 20.826], [-7.664, 7.701, 20.844], [-4.542, 8.597, 20.833], [-9.885, 9.922, 20.851], [-6.767, 10.817, 20.852], [-0.974, 1.013, 20.847], [-1.394, 2.808, 22.135], [1.716, 3.695, 22.14], [-3.632, 5.035, 22.106], [-0.504, 5.926, 22.128], [-5.864, 7.272, 22.118], [-2.745, 8.158, 22.105], [-8.102, 9.498, 22.145], [-8.987, 6.384, 22.141], [-11.216, 8.598, 22.142]]}, "structure_relaxed_in_r2scan": {"lattice_angstrom": [[4.01, 4.01, 0.0], [-12.029, 8.019, 0.0], [-0.298, -2.831, 39.065]], "species": ["Ta", "Ta", "Ta", "Ta", "Ta", "Ta", "Ta", "Ta", "Ta", "C", "C", "C", "C", "C", "C", "C", "C", "C", "Ta", "Ta", "Ta", "Ta", "Ta", "Ta", "Ta", "Ta", "Ta", "As", "As", "As", "As", "As", "Ga", "Ga", "Ga", "Ga", "Ga", "Ga", "Ga", "As", "As", "As", "As", "As", "Ga", "Ga", "Ga", "Ga", "Ga", "As", "As", "As", "As", "As", "Ga", "Ga", "Ga", "Ga", "Ga", "As", "As", "As", "As", "As", "Ga", "Ga", "Ga", "Ga", "Ga", "As", "As", "As", "As", "As", "Ga", "Ga", "Ga", "Ga", "Ga", "As", "As", "As", "As", "As", "Ga", "Ga", "Ga", "Ga", "Ga", "As", "As", "As", "As", "As", "Ga", "Ga", "Ga", "Ga", "Ga", "As", "As", "As", "As", "As", "Ga", "Ga", "Ga", "Ga", "Ga", "As", "As", "As", "As", "As", "Ta", "Ta", "Ta", "Ta", "Ta", "Ta", "Ta", "Ta", "Ta", "C", "C", "C", "C", "C", "C", "C", "C", "C", "Ta", "Ta", "Ta", "Ta", "Ta", "Ta", "Ta", "Ta", "Ta", "C", "C", "C", "C", "C", "C", "C", "C", "C", "Ta", "Ta", "Ta", "Ta", "Ta", "Ta", "Ta", "Ta", "Ta", "C", "C", "C", "C", "C", "C", "C", "C", "C", "Ta", "Ta", "Ta", "Ta", "Ta", "Ta", "Ta", "Ta", "Ta", "C", "C", "C", "C", "C", "C", "C", "C", "C"], "cartesian_positions_angstrom": [[-4.609, 6.41, -15.654], [-6.854, 8.628, -15.601], [-1.535, 7.302, -15.614], [-7.72, 5.56, -15.627], [-10.005, 7.715, -15.656], [-2.368, 4.183, -15.585], [-9.106, 10.883, -15.57], [0.743, 5.122, -15.625], [-0.159, 1.945, -15.576], [-8.173, 7.326, -14.382], [-2.85, 5.985, -14.364], [-3.708, 2.887, -14.356], [-5.066, 8.208, -14.385], [-5.953, 5.083, -14.378], [-7.281, 10.416, -14.362], [-10.424, 9.52, -14.314], [-0.606, 3.764, -14.333], [2.502, 4.655, -14.344], [-8.625, 9.093, -13.287], [-4.172, 4.678, -13.251], [-5.432, 10.001, -13.233], [-1.026, 5.602, -13.211], [-6.373, 6.825, -13.166], [-1.952, 2.363, -13.119], [-3.349, 7.798, -13.19], [-11.749, 8.194, -13.17], [1.095, 3.373, -13.172], [0.606, 5.098, -11.274], [-7.742, 5.63, -11.26], [-4.44, 6.307, -11.23], [-8.397, 10.394, -11.05], [0.066, 1.894, -11.208], [-2.378, 4.558, -11.112], [-6.61, 8.66, -11.094], [-10.074, 7.511, -11.034], [-1.604, 7.29, -11.101], [-1.862, 1.988, -9.666], [1.835, 2.164, -9.481], [-6.106, 6.025, -9.4], [-2.021, 4.154, -8.625], [-6.07, 8.262, -8.573], [-10.008, 7.962, -8.553], [-1.944, 7.772, -8.619], [2.011, 4.115, -8.179], [-4.022, 7.977, -7.184], [-3.994, 4.005, -7.166], [-8.002, 8.019, -7.115], [-11.939, 7.964, -7.001], [-0.086, 4.088, -7.011], [0.003, 2.017, -5.667], [-8.003, 5.986, -5.718], [-8.016, 9.976, -5.631], [-0.016, 6.082, -5.64], [-4.018, 6.0, -5.708], [-6.015, 10.024, -4.253], [-2.005, 6.015, -4.253], [-6.015, 6.015, -4.253], [2.005, 2.005, -4.253], [-2.005, 2.005, -4.253], [-10.024, 8.019, -2.835], [-6.015, 4.01, -2.835], [-6.015, 8.019, -2.835], [2.005, 4.01, -2.835], [-2.005, 4.01, -2.835], [-4.01, 8.019, -1.418], [0.0, 4.01, -1.418], [-4.01, 4.01, -1.418], [-8.019, 8.019, -1.418], [0.0, 0.0, -1.418], [-8.019, 6.015, 0.0], [0.0, 6.015, 0.0], [-4.01, 6.015, 0.0], [-8.019, 10.024, 0.0], [0.0, 2.005, 0.0], [-2.005, 6.015, 1.418], [2.005, 2.005, 1.418], [-2.005, 2.005, 1.418], [-6.015, 6.015, 1.418], [-6.015, 10.024, 1.418], [-2.005, 8.019, 2.835], [2.005, 4.01, 2.835], [-2.005, 4.01, 2.835], [-6.015, 8.019, 2.835], [-10.024, 8.019, 2.835], [0.0, 4.01, 4.253], [-8.019, 8.019, 4.253], [0.0, 0.0, 4.253], [-4.01, 4.01, 4.253], [-4.01, 8.019, 4.253], [-0.001, 6.016, 5.651], [-8.029, 10.032, 5.681], [0.034, 1.994, 5.674], [-4.007, 6.012, 5.663], [-8.031, 6.02, 5.665], [-1.995, 2.004, 7.035], [-6.025, 10.043, 7.093], [-6.021, 6.038, 7.067], [-1.996, 5.988, 7.078], [-10.008, 10.013, 7.154], [-6.039, 4.011, 8.432], [-6.055, 8.041, 8.503], [-1.971, 3.964, 8.488], [1.947, 4.066, 8.496], [-9.988, 7.988, 8.581], [-4.036, 7.992, 9.861], [3.95, 4.045, 9.869], [-4.019, 4.036, 9.806], [-0.016, 4.044, 9.994], [-7.979, 7.964, 10.066], [-3.883, 6.007, 11.256], [-0.378, 6.104, 11.31], [-8.057, 10.086, 11.299], [-7.347, 5.836, 11.35], [0.379, 2.011, 11.335], [-5.418, 5.444, 13.292], [0.007, 4.064, 13.256], [-9.84, 9.85, 13.292], [-2.263, 6.205, 13.277], [-7.629, 7.657, 13.304], [-4.487, 8.48, 13.307], [-0.908, 0.921, 13.338], [-3.127, 3.105, 13.326], [-6.707, 10.669, 13.376], [-5.855, 7.15, 14.453], [-2.714, 8.027, 14.414], [-1.334, 2.692, 14.447], [1.744, 3.568, 14.463], [-8.913, 6.248, 14.468], [-3.598, 4.89, 14.438], [-11.178, 8.471, 14.458], [-0.434, 5.826, 14.482], [-8.033, 9.397, 14.505], [-1.784, 4.489, 15.717], [-9.365, 8.082, 15.725], [-4.039, 6.683, 15.716], [-4.926, 3.614, 15.697], [-7.16, 5.814, 15.715], [-6.236, 8.896, 15.756], [1.338, 5.347, 15.747], [0.424, 2.256, 15.733], [-8.494, 11.148, 15.752], [-9.827, 9.827, 17.046], [-6.708, 10.716, 17.038], [-0.023, 4.031, 17.031], [-0.903, 0.924, 17.047], [-2.253, 6.26, 17.014], [-3.142, 3.145, 17.019], [-4.468, 8.482, 17.035], [-5.364, 5.373, 17.026], [-7.603, 7.592, 17.039], [-1.363, 2.713, 18.349], [1.763, 3.594, 18.351], [-3.576, 4.92, 18.344], [-0.484, 5.806, 18.348], [-5.819, 7.137, 18.351], [-2.703, 8.041, 18.314], [-8.048, 9.362, 18.377], [-8.947, 6.281, 18.34], [-11.168, 8.484, 18.342], [0.427, 2.256, 19.6], [-8.484, 11.17, 19.598], [-1.803, 4.486, 19.577], [1.326, 5.367, 19.584], [-4.022, 6.71, 19.582], [-4.924, 3.598, 19.583], [-6.251, 8.937, 19.585], [-7.148, 5.819, 19.583], [-9.386, 8.046, 19.593], [-3.105, 3.153, 20.807], [-0.028, 4.079, 20.83], [-5.351, 5.382, 20.846], [-2.245, 6.261, 20.812], [-7.591, 7.616, 20.834], [-4.467, 8.511, 20.809], [-9.793, 9.831, 20.841], [-6.687, 10.739, 20.828], [-0.913, 0.915, 20.858], [-1.346, 2.703, 22.154], [1.766, 3.593, 22.149], [-3.579, 4.934, 22.132], [-0.452, 5.826, 22.143], [-5.803, 7.153, 22.135], [-2.688, 8.046, 22.126], [-8.043, 9.387, 22.151], [-8.929, 6.271, 22.144], [-11.159, 8.504, 22.16]]}}, {"contact_face": "(100)", "contact_strains_percent": [0.5, 0.5], "area_angstrom2": 80.4, "formula": "C42As44Ga40Ta48", "electron_barrier_eV": 0.64, "hole_barrier_eV": 0.59, "interface_energy_J_per_m2": 1.56, "rough_electron_barriers_at_the_semiconductors_upper_and_lower_faces_from_the_field_in_its_middle_eV": [0.47, 0.8], "k_mesh": [4, 4, 1], "largest_force_eV_per_angstrom": 0.097, "relaxation_settled": true, "thickest_mixed_layer_angstrom": 0.0, "contact_atoms": 90, "contact_atoms_over_3.6_angstrom_from_the_semiconductors": 62, "structure_from_the_learned_potential": {"lattice_angstrom": [[4.01, 8.019, 0.0], [-8.019, 4.01, 0.0], [0.974, 2.959, 37.691]], "species": ["C", "C", "C", "C", "C", "C", "C", "C", "Ta", "Ta", "Ta", "Ta", "Ta", "Ta", "Ta", "Ta", "Ta", "Ta", "Ta", "Ta", "Ta", "Ta", "Ta", "Ta", "C", "C", "C", "C", "As", "As", "As", "As", "Ga", "Ga", "Ga", "Ga", "Ga", "As", "As", "As", "As", "As", "Ga", "Ga", "Ga", "Ga", "Ga", "As", "As", "As", "As", "As", "Ga", "Ga", "Ga", "Ga", "Ga", "As", "As", "As", "As", "As", "Ga", "Ga", "Ga", "Ga", "Ga", "As", "As", "As", "As", "As", "Ga", "Ga", "Ga", "Ga", "Ga", "As", "As", "As", "As", "As", "Ga", "Ga", "Ga", "Ga", "Ga", "As", "As", "As", "As", "As", "Ga", "Ga", "Ga", "Ga", "Ga", "As", "As", "As", "As", "As", "Ga", "Ga", "Ga", "Ga", "Ga", "As", "As", "As", "As", "As", "C", "C", "C", "C", "Ta", "C", "Ta", "Ta", "C", "Ta", "Ta", "Ta", "Ta", "Ta", "Ta", "Ta", "Ta", "Ta", "Ta", "Ta", "Ta", "Ta", "C", "C", "C", "C", "C", "C", "C", "C", "Ta", "Ta", "Ta", "Ta", "Ta", "Ta", "Ta", "Ta", "C", "C", "C", "C", "C", "C", "C", "C", "Ta", "Ta", "Ta", "Ta", "Ta", "Ta", "Ta", "Ta", "C", "C", "C", "C", "C", "C", "C", "C"], "cartesian_positions_angstrom": [[0.651, 4.439, -15.09], [-6.368, 5.428, -15.086], [2.639, 8.429, -15.044], [-2.377, 3.424, -15.033], [-3.364, 6.434, -15.066], [-4.377, 9.438, -15.071], [-0.36, 7.432, -15.026], [-1.363, 10.437, -15.014], [1.632, 6.454, -15.194], [-0.377, 2.414, -15.163], [-2.332, 8.463, -15.134], [-1.377, 5.414, -15.124], [-5.387, 7.397, -15.129], [-4.379, 4.397, -15.151], [0.64, 9.451, -15.136], [-3.345, 11.477, -15.115], [0.633, 4.347, -13.012], [-4.336, 9.374, -13.0], [2.768, 8.432, -12.955], [-2.312, 3.528, -12.945], [-0.51, 7.358, -12.934], [-6.363, 5.477, -12.965], [-3.376, 6.506, -12.943], [-1.546, 10.439, -12.838], [-5.368, 7.45, -12.87], [-2.397, 8.43, -12.841], [-3.401, 11.455, -12.842], [-1.363, 5.41, -12.828], [1.598, 6.388, -11.721], [0.578, 9.453, -11.655], [-4.419, 4.539, -11.466], [-0.232, 2.395, -11.385], [-2.405, 6.153, -10.214], [-2.519, 10.043, -10.094], [-6.084, 5.867, -9.875], [2.938, 5.977, -9.662], [-2.005, 1.948, -9.654], [-2.004, 8.056, -8.632], [-2.062, 4.146, -8.621], [-5.948, 7.964, -8.57], [-6.114, 3.898, -8.462], [2.081, 7.926, -8.378], [-0.013, 4.048, -7.183], [-4.037, 4.012, -7.13], [-3.949, 7.962, -7.112], [-0.054, 8.008, -7.132], [-7.994, 4.032, -6.942], [-4.009, 2.002, -5.7], [-4.007, 5.99, -5.667], [-4.007, 9.977, -5.654], [0.001, 2.076, -5.662], [-0.006, 6.013, -5.696], [2.005, 6.015, -4.253], [-2.005, 2.005, -4.253], [-2.005, 6.015, -4.253], [-2.005, 10.024, -4.253], [-6.015, 6.015, -4.253], [2.005, 8.019, -2.835], [-2.005, 4.01, -2.835], [-2.005, 8.019, -2.835], [-6.015, 4.01, -2.835], [2.005, 4.01, -2.835], [-4.01, 8.019, -1.418], [4.01, 8.019, -1.418], [0.0, 4.01, -1.418], [0.0, 8.019, -1.418], [-4.01, 4.01, -1.418], [-4.01, 10.024, 0.0], [0.0, 2.005, 0.0], [0.0, 6.015, 0.0], [-4.01, 2.005, 0.0], [-4.01, 6.015, 0.0], [-2.005, 6.015, 1.418], [-2.005, 10.024, 1.418], [-6.015, 6.015, 1.418], [2.005, 6.015, 1.418], [-2.005, 2.005, 1.418], [-2.005, 8.019, 2.835], [-6.015, 4.01, 2.835], [2.005, 4.01, 2.835], [2.005, 8.019, 2.835], [-2.005, 4.01, 2.835], [0.0, 4.01, 4.253], [0.0, 8.019, 4.253], [-4.01, 4.01, 4.253], [-4.01, 8.019, 4.253], [0.0, 0.0, 4.253], [0.011, 5.998, 5.688], [-4.035, 1.993, 5.674], [-3.981, 6.029, 5.658], [-4.006, 10.012, 5.719], [-0.028, 2.025, 5.671], [-6.006, 6.076, 7.009], [-2.05, 2.025, 7.085], [-1.989, 5.987, 7.092], [1.996, 6.056, 7.133], [-1.99, 9.949, 7.152], [-5.991, 4.076, 8.374], [1.99, 8.091, 8.545], [-5.992, 8.018, 8.574], [-2.139, 4.024, 8.594], [-1.942, 7.866, 8.626], [-0.068, 3.619, 9.73], [-7.938, 4.082, 9.794], [-4.214, 4.039, 10.027], [-3.971, 7.852, 10.038], [0.092, 8.121, 10.135], [-3.612, 10.048, 11.089], [-1.127, 10.071, 11.301], [0.044, 1.935, 11.398], [-4.312, 5.454, 12.189], [1.458, 7.381, 12.284], [-5.43, 8.372, 13.629], [-7.382, 4.316, 13.651], [-3.342, 2.414, 13.672], [-1.403, 6.41, 13.686], [-6.457, 6.388, 13.662], [-0.412, 3.447, 13.708], [-1.395, 1.466, 13.684], [-4.328, 10.36, 13.69], [-2.428, 9.363, 13.772], [-5.397, 3.322, 13.753], [-0.473, 8.44, 13.784], [-3.391, 7.434, 13.81], [0.576, 5.341, 13.82], [-2.347, 4.404, 13.836], [-5.417, 8.377, 15.916], [-7.418, 4.37, 15.917], [-3.377, 2.362, 15.946], [-1.391, 6.418, 15.96], [-4.449, 5.373, 16.015], [1.651, 7.409, 16.007], [-0.37, 3.321, 15.986], [-2.433, 9.431, 16.012], [-6.42, 6.371, 15.84], [-1.38, 1.369, 15.854], [-0.392, 8.404, 15.884], [-4.419, 10.385, 15.878], [-5.393, 3.361, 15.887], [-3.41, 7.383, 15.898], [0.603, 5.391, 15.892], [-2.39, 4.396, 15.911], [-4.402, 10.391, 18.103], [-3.404, 7.383, 18.111], [-0.395, 8.394, 18.096], [0.607, 5.377, 18.091], [-6.418, 6.385, 18.093], [-5.404, 3.371, 18.102], [-2.396, 4.381, 18.114], [-1.387, 1.38, 18.111], [-4.406, 5.38, 18.176], [-3.397, 2.378, 18.183], [-0.396, 3.382, 18.193], [-7.41, 4.377, 18.159], [-2.401, 9.388, 18.203], [-1.397, 6.387, 18.189], [1.61, 7.389, 18.155], [-5.41, 8.386, 18.157], [-5.4, 8.39, 20.404], [-4.42, 5.375, 20.418], [-1.388, 6.399, 20.444], [-0.369, 3.373, 20.443], [-7.395, 4.364, 20.414], [-2.396, 9.398, 20.42], [-3.422, 2.374, 20.44], [1.619, 7.38, 20.403], [-5.406, 3.375, 20.347], [-0.39, 8.39, 20.349], [-1.394, 1.372, 20.357], [-4.401, 10.393, 20.338], [-3.401, 7.382, 20.372], [-2.396, 4.379, 20.398], [0.611, 5.382, 20.351], [-6.406, 6.379, 20.341]]}, "structure_relaxed_in_r2scan": {"lattice_angstrom": [[4.01, 8.019, 0.0], [-8.019, 4.01, 0.0], [0.996, 2.998, 37.61]], "species": ["C", "C", "C", "C", "C", "C", "C", "C", "Ta", "Ta", "Ta", "Ta", "Ta", "Ta", "Ta", "Ta", "Ta", "Ta", "Ta", "Ta", "Ta", "Ta", "Ta", "Ta", "C", "C", "C", "C", "As", "As", "As", "As", "Ga", "Ga", "Ga", "Ga", "Ga", "As", "As", "As", "As", "As", "Ga", "Ga", "Ga", "Ga", "Ga", "As", "As", "As", "As", "As", "Ga", "Ga", "Ga", "Ga", "Ga", "As", "As", "As", "As", "As", "Ga", "Ga", "Ga", "Ga", "Ga", "As", "As", "As", "As", "As", "Ga", "Ga", "Ga", "Ga", "Ga", "As", "As", "As", "As", "As", "Ga", "Ga", "Ga", "Ga", "Ga", "As", "As", "As", "As", "As", "Ga", "Ga", "Ga", "Ga", "Ga", "As", "As", "As", "As", "As", "Ga", "Ga", "Ga", "Ga", "Ga", "As", "As", "As", "As", "As", "C", "C", "C", "C", "Ta", "C", "Ta", "Ta", "C", "Ta", "Ta", "Ta", "Ta", "Ta", "Ta", "Ta", "Ta", "Ta", "Ta", "Ta", "Ta", "Ta", "C", "C", "C", "C", "C", "C", "C", "C", "Ta", "Ta", "Ta", "Ta", "Ta", "Ta", "Ta", "Ta", "C", "C", "C", "C", "C", "C", "C", "C", "Ta", "Ta", "Ta", "Ta", "Ta", "Ta", "Ta", "Ta", "C", "C", "C", "C", "C", "C", "C", "C"], "cartesian_positions_angstrom": [[0.617, 4.373, -15.079], [-6.395, 5.381, -15.046], [2.628, 8.378, -15.026], [-2.397, 3.381, -15.052], [-3.399, 6.392, -15.065], [-4.395, 9.383, -15.058], [-0.395, 7.384, -15.038], [-1.401, 10.387, -15.052], [1.607, 6.425, -15.098], [-0.416, 2.348, -15.089], [-2.362, 8.402, -15.091], [-1.389, 5.353, -15.077], [-5.434, 7.35, -15.079], [-4.394, 4.351, -15.08], [0.62, 9.409, -15.068], [-3.366, 11.441, -15.059], [0.618, 4.338, -13.002], [-4.365, 9.322, -12.96], [2.734, 8.329, -12.909], [-2.366, 3.468, -12.942], [-0.497, 7.318, -12.916], [-6.359, 5.443, -12.887], [-3.364, 6.473, -12.926], [-1.556, 10.345, -12.848], [-5.38, 7.396, -12.81], [-2.414, 8.385, -12.818], [-3.395, 11.407, -12.796], [-1.391, 5.362, -12.831], [1.591, 6.332, -11.665], [0.594, 9.417, -11.602], [-4.401, 4.457, -11.474], [-0.334, 2.332, -11.471], [-2.466, 6.166, -10.164], [-2.54, 10.071, -10.09], [-6.169, 5.868, -9.96], [2.943, 6.015, -9.625], [-2.02, 1.952, -9.615], [-2.006, 8.072, -8.609], [-2.057, 4.158, -8.585], [-5.961, 7.954, -8.586], [-6.105, 3.937, -8.462], [2.075, 7.943, -8.314], [0.007, 4.05, -7.182], [-4.04, 4.014, -7.117], [-3.97, 7.954, -7.115], [-0.055, 8.003, -7.102], [-7.979, 4.042, -6.921], [-4.012, 2.004, -5.687], [-4.009, 5.991, -5.658], [-4.008, 9.974, -5.65], [0.003, 2.088, -5.649], [-0.005, 6.006, -5.684], [2.005, 6.015, -4.253], [-2.005, 2.005, -4.253], [-2.005, 6.015, -4.253], [-2.005, 10.024, -4.253], [-6.015, 6.015, -4.253], [2.005, 8.019, -2.835], [-2.005, 4.01, -2.835], [-2.005, 8.019, -2.835], [-6.015, 4.01, -2.835], [2.005, 4.01, -2.835], [-4.01, 8.019, -1.418], [4.01, 8.019, -1.418], [0.0, 4.01, -1.418], [0.0, 8.019, -1.418], [-4.01, 4.01, -1.418], [-4.01, 10.024, 0.0], [0.0, 2.005, 0.0], [0.0, 6.015, 0.0], [-4.01, 2.005, 0.0], [-4.01, 6.015, 0.0], [-2.005, 6.015, 1.418], [-2.005, 10.024, 1.418], [-6.015, 6.015, 1.418], [2.005, 6.015, 1.418], [-2.005, 2.005, 1.418], [-2.005, 8.019, 2.835], [-6.015, 4.01, 2.835], [2.005, 4.01, 2.835], [2.005, 8.019, 2.835], [-2.005, 4.01, 2.835], [0.0, 4.01, 4.253], [0.0, 8.019, 4.253], [-4.01, 4.01, 4.253], [-4.01, 8.019, 4.253], [0.0, 0.0, 4.253], [0.02, 5.991, 5.682], [-4.038, 1.993, 5.664], [-3.986, 6.029, 5.65], [-4.006, 10.007, 5.71], [-0.023, 2.03, 5.655], [-6.01, 6.093, 7.006], [-2.04, 2.014, 7.057], [-1.987, 5.979, 7.077], [2.006, 6.021, 7.14], [-1.996, 9.923, 7.148], [-6.005, 4.068, 8.314], [1.996, 8.081, 8.498], [-5.962, 8.003, 8.594], [-2.13, 4.009, 8.547], [-1.946, 7.85, 8.611], [-0.06, 3.604, 9.719], [-7.941, 4.062, 9.762], [-4.209, 4.029, 9.954], [-3.943, 7.726, 10.138], [0.094, 8.108, 10.095], [-3.571, 10.014, 11.026], [-1.089, 10.091, 11.216], [0.032, 1.907, 11.352], [-4.273, 5.53, 11.986], [1.415, 7.328, 12.175], [-5.426, 8.351, 13.561], [-7.371, 4.297, 13.606], [-3.343, 2.408, 13.614], [-1.417, 6.389, 13.596], [-6.442, 6.376, 13.59], [-0.414, 3.417, 13.668], [-1.423, 1.433, 13.607], [-4.348, 10.336, 13.62], [-2.42, 9.348, 13.718], [-5.405, 3.266, 13.695], [-0.472, 8.403, 13.734], [-3.374, 7.434, 13.75], [0.584, 5.324, 13.735], [-2.354, 4.405, 13.726], [-5.429, 8.376, 15.834], [-7.42, 4.371, 15.798], [-3.394, 2.346, 15.84], [-1.369, 6.395, 15.854], [-4.449, 5.364, 15.889], [1.662, 7.394, 15.887], [-0.387, 3.321, 15.893], [-2.439, 9.423, 15.914], [-6.421, 6.363, 15.804], [-1.39, 1.36, 15.814], [-0.402, 8.384, 15.843], [-4.404, 10.384, 15.835], [-5.408, 3.358, 15.835], [-3.404, 7.377, 15.855], [0.604, 5.363, 15.837], [-2.396, 4.374, 15.838], [-4.428, 10.372, 18.048], [-3.41, 7.36, 18.048], [-0.378, 8.371, 18.032], [0.608, 5.384, 18.042], [-6.395, 6.386, 18.043], [-5.396, 3.376, 18.04], [-2.415, 4.38, 18.039], [-1.404, 1.355, 18.052], [-4.403, 5.37, 18.091], [-3.399, 2.371, 18.109], [-0.398, 3.372, 18.122], [-7.419, 4.372, 18.091], [-2.404, 9.375, 18.128], [-1.402, 6.37, 18.105], [1.614, 7.378, 18.075], [-5.409, 8.378, 18.099], [-5.398, 8.386, 20.366], [-4.431, 5.368, 20.358], [-1.395, 6.392, 20.386], [-0.376, 3.348, 20.398], [-7.421, 4.358, 20.361], [-2.402, 9.398, 20.371], [-3.407, 2.348, 20.371], [1.624, 7.375, 20.365], [-5.407, 3.37, 20.291], [-0.396, 8.377, 20.292], [-1.399, 1.367, 20.335], [-4.399, 10.384, 20.294], [-3.401, 7.368, 20.341], [-2.399, 4.369, 20.359], [0.605, 5.372, 20.332], [-6.416, 6.374, 20.298]]}}], "notes_on_the_results": {"notes": ["in cell 2 the two interfaces together are rich in the semiconductor's anions, as the search could choose among a face's endings and add atoms; a real contact with fewer to draw on could have another barrier", "at electron barriers under 0.23 eV the Fermi level is inside r²SCAN's own conduction band, whose electrons may hold the barrier up", "the search could add or remove atoms at the chemical potentials given, as if from a reservoir, and the interface energy includes what that gained; had the two crystals been their only source, with pure elements left over, the same cells would give 2.15 J/m², or less if those elements reacted in turn", "the calculated gap is 0.2 to 0.4 eV narrower than the measured one"]}, "run_times": ["structure search with the learned potential PET-MAD, 6 runs (102 to 236 atoms): 486 to 1,183 s each on 16 vCPUs (AMD EPYC, Intel Xeon).", "r²SCAN relaxation in our DFT code, 2 runs (174 to 186 atoms): 798 to 815 s each on 16 vCPUs (AMD EPYC).", "r²SCAN single point in our DFT code (186 atoms): 307 s on 60 vCPUs (AMD EPYC).", "r²SCAN single point in our DFT code (174 atoms): 436 s on 60 vCPUs (AMD EPYC)."]}